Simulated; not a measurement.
{"subject": "Segregation of B as an interstitial to the coincidence interface of Si-terminated CoSi2(111) with Ta-terminated WC-type TaN(0001)", "series": ["Guests as interstitials at the coincidence interface of Si-terminated CoSi2(111) with Ta-terminated WC-type TaN(0001), in which the guest changes", "B as an interstitial at the interfaces of CoSi2 (fluorite), in which the other material or the faces that meet changes"], "method": "Plane-wave PAW r²SCAN, at a cutoff of 510 eV, with no spin–orbit coupling, zero-point energy or entropy. The periodic cell has 189 sites and one guest for every 0.86 nm² of the interface, 9.9 Å from its images. Its size is fixed, and its second interface, whose atoms are held, is 15.5 Å away across the CoSi2. The learned potential PET-MAD proposed forms at the interface from 66 starts. r²SCAN relaxed 8 of those forms, mostly the likeliest to be lowest. The perfect crystal, in a cell of 96 sites, was searched likewise. The potential also started the guest on the host's sites, with that atom pushed into a hole or onto the face, and in further holes. Forms that DFT found lower from those are included. Throughout, the perfect crystal included, the guest is an added atom. It may prefer another sort of site, which isn't compared here. A guest beside a vacancy wasn't tried, and a large one may lie lower there. Nor was it tried on the sites of the TaN or inside that, where it may lie lower. Relaxations ran to 0.015 eV/Å, looser than the program's default, on 4 k-points with a Gaussian smearing of 0.25 eV. Each energy is a single point on 24 k-points, at a smearing of 0.15 eV, with a search for lower electronic states, extrapolated to no smearing. In those the program solves a few k-points and interpolates to the rest, which isn't its default, and the search's trials take a coarser mesh. The other cells' meshes are about as dense. The other methods are such single points on r²SCAN's lowest structures, scaled to their own volume of CoSi2: PBEsol (480 eV, lengths × 0.9993) and RPBE (480 eV, lengths × 1.0144). Neighbours are an element's atoms up to 1.25 times as far as its nearest. A segregation energy is a form's energy less that of the guest's lowest form in the perfect crystal, so a negative one means that the interface binds it. Whether the guest would dissolve or precipitate isn't tested.", "known_errors": "In our tests on 6 cases at interfaces, twice the area moved the lowest segregation energy by 0.04 eV on average (8% of the mean size, and at most 0.11 eV), and the change in the work of separation by 0.07 eV on average (8% of the mean size, and at most 0.18 eV). Harder searches on other potentials found a form over 0.05 eV lower, in the bulk or at the interface, in none of 20 random cases, and on the faces in 4 of 20. None of those tests had a compound wire or SiO2. An added guest in a conducting compound has many forms. ", "lab_check": "Too few measurements could be compared to pass or fail our segregation energies at interfaces. Against the only one, a loosely measured enthalpy at Al's interface with Al₂O₃, r²SCAN bound the guest too weakly, by 57% of the measured size.", "clean_interface": {"method": "r²SCAN", "surface_cells_of_wire_and_partner": [7, 12], "angle_between_their_shortest_lattice_vectors_deg": 10.9, "wire_strain_percent": 0, "partner_principal_strains_percent": [-2.2, -2.2], "wire_thickness_A": 15.5, "partner_thickness_A": 11.0, "wire_atoms_in_a_full_layer": 21, "wire_atoms_added_at_the_interface": 0, "wires_outer_layers": [{"atoms": 21, "spacing_from_the_partners_first_layer_A": 2.78}], "pairs_across_the_interface": {"Co-N": {"shortest_A": 3.96}, "Co-Ta": {"shortest_A": 2.75, "within_3.55_A": {"pairs_per_nm2": 21.0, "mean_A": 3.06}}, "Si-N": {"shortest_A": 3.57}, "Si-Ta": {"shortest_A": 2.42, "within_3.37_A": {"pairs_per_nm2": 25.7, "mean_A": 2.79}}}, "a_layer_of_the_wire": "It has 3 planes, over which its values are means. The outermost plane is 2.15 Å from the partner's first layer.", "work_of_separation_J_m2": 3.88, "work_of_parting_one_layer_within_the_wire_J_m2": 2.96, "found_by": "learned potentials' searches over translations and the number of the wire's formula units, with the lowest forms relaxed in r²SCAN. The orientation and termination were chosen, and the interface was kept sharp."}, "in_the_perfect_crystal": [{"form": "on a site of Co, whose atom it has pushed into a hole", "r²SCAN": {"site_without_the_guest": {"neighbours": "8 Si at a mean 2.30 Å", "Voronoi_volume_A3": 10.6}, "guest_to_the_pushed_atom_A": 4.66, "guest_to_neighbours_A": {"Si": [2.19, 2.24, 2.27, 2.28, 2.28, 2.32, 2.32, 2.32]}, "guest_Voronoi_volume_A3": 10.2, "largest_move_of_the_host_but_for_the_pushed_atom_A": 0.17, "guest_Bader_charge_e": -1.62}}, {"form": "interstitial", "r²SCAN": {"nearest_site_of_the_clean_cell_A": 1.35, "guest_to_neighbours_A": {"Si": [1.87, 2.27, 2.27, 2.27], "Co": [2.05, 2.05, 2.05]}, "guest_Voronoi_volume_A3": 9.2, "largest_move_of_the_host_A": 0.52, "guest_Bader_charge_e": -0.97, "above_the_lowest_eV": 1.61}}], "at_the_interface": [{"form": "interstitial, 0.5 Å from the plane", "such_places_per_nm2": 1.17, "r²SCAN": {"nearest_site_of_the_clean_cell_A": 1.91, "guest_to_neighbours_A": {"Co": [2.05, 2.15], "Si": [2.1, 2.11], "Ta": [2.35, 2.38, 2.39]}, "guest_Voronoi_volume_A3": 9.7, "largest_move_of_the_host_A": 0.24, "guest_Bader_charge_e": -1.06, "segregation_energy_eV": -1.02}}, {"form": "interstitial, 0.5 Å from the plane", "such_places_per_nm2": 1.17, "r²SCAN": {"nearest_site_of_the_clean_cell_A": 1.29, "guest_to_neighbours_A": {"Si": [2.01, 2.12], "Co": [2.04, 2.1], "Ta": [2.29, 2.38, 2.41]}, "guest_Voronoi_volume_A3": 9.7, "largest_move_of_the_host_A": 0.88, "guest_Bader_charge_e": -1.27, "segregation_energy_eV": -0.93}}, {"form": "interstitial, 0.5 Å from the plane", "such_places_per_nm2": 1.17, "r²SCAN": {"nearest_site_of_the_clean_cell_A": 1.69, "guest_to_neighbours_A": {"Co": [2.02, 2.15], "Si": [2.03, 2.12], "Ta": [2.31, 2.36, 2.41]}, "guest_Voronoi_volume_A3": 9.7, "largest_move_of_the_host_A": 0.84, "guest_Bader_charge_e": -1.17, "segregation_energy_eV": -0.78}}, {"form": "interstitial, 0.5 Å from the plane", "such_places_per_nm2": 1.17, "r²SCAN": {"nearest_site_of_the_clean_cell_A": 1.87, "guest_to_neighbours_A": {"Co": [1.97, 2.11], "Si": [2.06, 2.19], "Ta": [2.24, 2.29, 2.68]}, "guest_Voronoi_volume_A3": 9.8, "largest_move_of_the_host_A": 0.41, "guest_Bader_charge_e": -1.13, "segregation_energy_eV": -0.73}}, {"form": "interstitial, 0.7 Å from the plane", "such_places_per_nm2": 1.17, "r²SCAN": {"nearest_site_of_the_clean_cell_A": 1.71, "guest_to_neighbours_A": {"Si": [1.98, 2.13, 2.26, 2.48], "Co": [2.09, 2.12], "Ta": [2.32, 2.42, 2.45]}, "guest_Voronoi_volume_A3": 9.1, "largest_move_of_the_host_A": 0.3, "guest_Bader_charge_e": -1.42, "segregation_energy_eV": -0.48}}], "lowest_form": {"segregation_energy_eV": {"r²SCAN": -1.02, "PBEsol": -1.01, "RPBE": -1.09}, "agreement": "The methods agree on the sign. In r²SCAN, PBEsol and RPBE the interface binds the guest. They span 0.08 eV, or 7% of the largest."}, "cohesion": {"method": "The cell is parted between its two materials by 13 Å of vacuum, with a dipole correction, and relaxed. The change in the work of separation is the guest's energy on the faces less that in its lowest form at the interface (Rice and Wang's measure), so a positive one strengthens it and a negative one embrittles it. This is ideal brittle parting, with no plasticity, and it matters only as far as the guest gathers there. r²SCAN relaxed 4 of the potential's forms on the faces. The two materials stay joined at the cell's second interface.", "lab_check": "This sort missed its lab check, of the sign of a guest's effect on adhesion. With the guest in the lowest form that counted on either face, r²SCAN (in some cases r²SCAN+rVV10) had the right sign in 12 of 13 cases where it lowers a measured adhesion, and in 6 of 11 where it raises one (3 of 11 before we found values on oxides' faces unsound, and stopped counting them). With the guest kept on the wire's face those were 9 of 13 and 9 of 11. Most of the measurements are loose, and a bare face can be far more reactive than a real one.", "doubts": ["Some of these results are doubtful; see the notes after them."], "with_the_guest_on_the_face_of_the_wire": {"form": "added, 0.6 Å beneath the outermost plane of the face of CoSi2, though open to the vacuum, on a site of Co, whose atom it has pushed out", "r²SCAN": {"site_without_the_guest": {"neighbours": "7 Si at a mean 2.29 Å"}, "guest_to_the_pushed_atom_A": 4.7, "guest_to_neighbours_A": {"Si": [2.21, 2.21, 2.22, 2.22, 2.31, 2.31, 2.31]}, "largest_move_of_the_host_but_for_the_pushed_atom_A": 0.15, "guest_Bader_charge_e": -1.42, "change_in_work_function_eV": -0.12}}, "with_the_guest_on_the_face_of_the_other_material": {"form": "added, 1.4 Å beyond the outermost plane of the face of TaN", "r²SCAN": {"guest_to_neighbours_A": {"Ta": [2.18, 2.18, 2.19]}, "largest_move_of_the_host_A": 0.04, "guest_Bader_charge_e": -1.22, "change_in_work_function_eV": -0.06, "segregation_energy_eV": -0.63}, "change_in_work_of_separation_eV_per_guest": {"r²SCAN": 0.39, "PBEsol": 0.81, "RPBE": 0.44}, "on_another_form": "In PBEsol the change is that of another of r²SCAN's forms there, which lies lower in that method."}, "notes_on_the_results": {"doubts": ["In a form that counts on the faces, the pushed Co atom lies 4.7 Å from the guest. So they're nearly two separate defects, which may gain more by parting further than was allowed.", "The clean CoSi2 parts more easily within itself, so this isn't where the joint would break, and its own atoms may also gain by staying on the other face."]}}, "structure": {"about": "The lowest form at the interface, relaxed in r²SCAN, in Å, from the guest outwards. The interface is normal to z.", "cell": [[9.396, 3.255, 0.0], [-7.517, 6.51, 0.0], [-0.164, 0.915, 26.537]], "atoms": "B 0.00 0.00 0.00; Co -0.41 1.73 -1.03; Si -0.31 -0.37 -2.04; Si 1.75 1.06 -0.55; Co 1.49 -1.31 -0.82; Ta 1.48 0.43 1.77; Ta -0.40 -1.63 1.69; Ta -1.31 1.06 1.70; Co -2.01 -1.46 -0.85; Si -2.50 0.79 -0.48; Si -0.23 -2.77 -0.49; N -0.10 -0.05 3.18; Ta 0.57 3.16 1.62; Ta 2.36 -2.22 1.72; Ta -3.20 -1.11 1.63; Si 1.54 2.90 -2.01; Si -0.32 1.81 -3.44; Si 3.43 -0.36 -1.93; Si -0.48 3.93 -0.57; Si 1.58 -1.43 -3.39; Si -2.22 2.92 -1.99; N 1.80 2.10 3.15; Co 3.55 1.87 -1.31; N -1.01 2.68 3.11; N 2.74 -0.62 3.17; Co -0.29 -0.37 -4.22; N -2.91 0.51 3.09; N 0.83 -2.79 3.14; N -1.99 -2.22 3.07; Si -2.16 -1.46 -3.42; Si 1.51 -3.59 -1.94; Si 3.46 -2.62 -0.50; Si -4.00 -0.35 -2.04; Ta 3.35 2.58 1.61; Ta 4.28 -0.08 1.60; Si -2.20 -3.62 -1.90; Ta -2.28 3.77 1.58; Ta -4.17 1.60 1.54; Co -4.13 1.85 -1.42; Ta 1.48 0.49 4.60; Ta -1.35 1.04 4.56; Ta -0.42 -1.69 4.56; Si 3.48 1.80 -3.56; Si 1.59 0.70 -5.00; Co 1.56 2.88 -4.23; Co 3.45 -0.40 -4.19; Si 5.39 0.86 -0.55; Si -2.14 0.74 -5.02; Co 5.28 -1.34 -0.92; Ta 0.54 3.20 4.54; Co -2.15 2.93 -4.24; Si -0.32 -2.53 -5.01; Ta 2.41 -2.24 4.57; Ta -3.23 -1.14 4.53; Co 1.53 -3.60 -4.18; Si -4.05 1.80 -3.63; N 0.84 4.82 3.04; N 4.62 1.55 3.08; Si -0.32 -4.73 -3.43; Co -4.00 -0.39 -4.28; N -3.84 3.21 3.08; Co -2.18 -3.62 -4.16; Si -5.86 0.78 -0.51; N -0.09 -0.06 6.01; Ta 3.36 2.65 4.55; Ta 4.30 -0.06 4.54; Ta -2.28 3.74 4.53; Ta -4.17 1.57 4.53; Si -0.29 4.00 -5.01; N 5.55 -1.14 3.02; Si 5.33 -1.44 -3.40; Si -0.28 -0.38 -6.53; N -5.73 1.01 3.06; Si 3.45 -2.55 -5.01; N 2.74 -0.60 6.01; N 1.79 2.12 6.02; N -1.03 2.67 6.00; N 0.84 -2.78 6.00; N -1.98 -2.23 5.98; N -2.92 0.49 5.99; Ta 7.13 -0.58 1.42; Si 1.60 2.87 -6.53; Si 5.34 0.68 -5.00; Si 3.47 -0.39 -6.52; Si -2.16 2.88 -6.54; Ta -7.00 2.09 1.61; Co 1.60 0.69 -7.29; Ta 1.48 0.49 7.47; Si 1.59 -3.64 -6.52; Ta -1.35 1.04 7.44; Ta -0.41 -1.68 7.43; Co -2.15 0.70 -7.30; Si -4.04 -0.38 -6.56; N 4.60 1.58 6.01; Co -0.29 -2.56 -7.29; N 0.84 4.83 5.98; Si -2.16 -3.63 -6.50; Si -5.94 0.72 -5.00; N -3.85 3.19 5.99; Ta 2.41 -2.23 7.44; Ta 0.53 3.20 7.46; Co -7.94 1.66 -0.97; Ta -3.23 -1.13 7.45; N 5.55 -1.14 5.98; Si -0.27 1.79 -8.05; Co -0.27 3.97 -7.29; Si 1.60 -1.48 -8.07; N -5.73 1.02 6.00; Ta 7.11 -0.60 4.49; Co 3.47 -2.56 -7.29; Si -2.16 -1.47 -8.07; Ta -6.99 2.10 4.53; Ta 4.29 -0.05 7.46; Ta 3.35 2.66 7.50; Ta -2.29 3.75 7.46; Ta -4.17 1.57 7.46; N -0.08 -0.06 8.85; Si 3.48 1.78 -8.06; Co 5.35 0.70 -7.29; Si -4.04 1.78 -8.05; N 0.83 -2.78 8.85; N 2.74 -0.62 8.88; N -1.99 -2.21 8.84; N -1.03 2.68 8.90; N -2.91 0.51 8.88; Si -0.28 -4.72 -8.07; N 1.79 2.11 8.95; Co -5.93 0.70 -7.29; Si 1.64 0.66 -9.58; Si 5.35 -1.47 -8.05; Si -2.14 0.68 -9.58; Si -0.27 -2.57 -9.59; N 0.81 4.83 8.87; N 4.60 1.58 8.94; N -3.85 3.19 8.89; Ta 7.10 -0.60 7.42; Si -0.26 3.95 -9.58; Ta -6.99 2.11 7.44; Ta -1.27 1.04 10.30; Ta 1.47 0.45 10.36; Ta -0.41 -1.68 10.35; Co -0.23 1.75 -10.35; Si 3.48 -2.57 -9.58; N 5.53 -1.14 8.89; Co 1.61 -1.50 -10.39; N -5.74 1.03 8.94; Co -2.14 -1.49 -10.39; Ta 2.37 -2.30 10.30; Ta -3.20 -1.11 10.35; Ta 0.55 3.25 10.39; Si 5.38 0.71 -9.58; Co 3.50 1.77 -10.38; Si -0.25 -0.40 -11.15; Ta 4.24 -0.06 10.38; Co -4.06 1.75 -10.35; Ta -4.14 1.54 10.38; Si -5.93 0.67 -9.57; Ta -2.29 3.75 10.44; Co -0.27 -4.73 -10.39; Ta 3.35 2.66 10.60; Si -2.14 2.86 -10.94; Si 1.63 2.86 -11.14; Si 3.49 -0.40 -11.14; Co 5.37 -1.45 -10.35; Si 1.61 -3.67 -11.16; Si -4.02 -0.41 -11.15; Si -2.15 -3.65 -11.16; Ta 7.06 -0.53 10.29; Ta -7.03 2.13 10.34; Si 1.43 1.71 12.51; Si -0.22 1.75 -12.59; Si -2.34 1.74 12.48; Si 1.67 -1.51 -12.63; Si -2.15 -1.46 -12.63; Si -0.42 -1.67 12.81; Co -0.40 0.50 12.92; Si 3.50 -1.71 12.48; Si 3.51 1.76 -12.63; Co 1.45 -2.76 12.90; Si -4.03 1.73 -12.60; Si -0.53 4.72 12.48; Co 3.26 0.51 12.97; Co -2.30 -2.75 12.90; Si -0.28 -4.79 -12.63; Si 5.13 1.49 12.51; Co -2.13 2.84 -13.13; Co 1.52 3.83 12.97; Co -4.14 0.42 12.97; Si 5.38 -1.47 -12.60; Si -5.92 1.55 12.50"}, "notes_on_the_results": {"doubts": ["In a form that counts in the perfect crystal, the pushed Co atom lies 4.7 Å from the guest. So they're nearly two separate defects, which in our tests of CoSi2 gained nothing by parting further."]}, "run_times": ["relaxations with the learned potential PET-MAD, which propose the guest's sites, 4 runs (96 to 189 atoms): 114 to 531 s each on 16 vCPUs (AMD EPYC, Intel Xeon).", "r²SCAN relaxation, 19 runs (96 to 190 atoms): 70 to 3,012 s each on 8 vCPUs (AMD EPYC, Intel Xeon).", "r²SCAN single point, with a search for lower electronic states, in the DFT code, 3 runs (96 to 97 atoms): 429 to 477 s each on 8 vCPUs (AMD EPYC).", "PBEsol stresses of the perfect crystal, for its lattice, in the DFT code (3 atoms): 6 s on 16 vCPUs (AMD EPYC).", "PBEsol single point, with a search for lower electronic states, in the DFT code, 2 runs (96 to 97 atoms): 275 to 281 s each on 8 vCPUs (AMD EPYC).", "RPBE stresses of the perfect crystal, for its lattice, in the DFT code (3 atoms): 6 s on 16 vCPUs (AMD EPYC).", "RPBE single point, with a search for lower electronic states, in the DFT code, 2 runs (96 to 97 atoms): 225 to 264 s each on 8 vCPUs (AMD EPYC).", "r²SCAN single point, with a search for lower electronic states, in the DFT code, 8 runs (189 to 190 atoms): 69 to 684 s each on one H200.", "r²SCAN single point, with a search for lower electronic states, in the DFT code, 2 runs (190 atoms): 78 to 642 s each on one H100.", "PBEsol single point, with a search for lower electronic states, in the DFT code, 5 runs (189 to 190 atoms): 31 to 45 s each on one H200.", "RPBE single point, with a search for lower electronic states, in the DFT code, 5 runs (189 to 190 atoms): 30 to 49 s each on one H200.", "r²SCAN relaxation, 5 runs (189 to 190 atoms): 16 to 24 s each on one H200.", "r²SCAN relaxation, 3 runs (189 to 190 atoms): 18 to 36 s each on one H100.", "PBEsol single point, with a search for lower electronic states, in the DFT code (190 atoms): 51 s on one H100.", "RPBE single point, with a search for lower electronic states, in the DFT code (190 atoms): 52 s on one H100."]}